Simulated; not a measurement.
{"formula": "ScH2Cl3", "space_group": "P6_3/mmc", "property": "effective masses", "method": {"name": "r²SCAN+rVV10 without spin–orbit coupling or phonons, as the bare bands' conductivity masses, averaged over each edge's carriers at 300 K", "program": "The DFT code and BoltzTraP2 26.3.1", "known_error": "In our tests against HSE06 with spin–orbit coupling, r²SCAN's mean masses were 8% off for the electrons of 12 semiconductors and 13% off for the holes of nine, which were mostly too light."}, "notes": ["A carrier's mass is the harmonic mean over directions.", "The distance to the next band is the least at one k-point, among the states within 0.1 eV of the edge.", "The remaining notes are on the crystal's structure and ground state.", "The gap of a halide in r²SCAN+rVV10 is typically 25 to 35% too narrow, by our tests."], "structure": {"cell": {"a": 6.985, "c": 6.376}, "sites": [["Sc", "2a", 0, 0, 0], ["H", "4f", "1/3", "2/3", 0.1916], ["Cl", "6h", 0.8414, 0.6828, 0.25]], "relaxed_in": "r²SCAN+rVV10", "starting_structure": "a calculated one from the Alexandria database"}, "values": {"electron_mass_mₑ": 1.4, "electron_masses_by_direction_mₑ": {"in the ab plane": 3.4, "along c": 0.62}, "electron_density_of_states_mass_mₑ": 1.7, "effective_density_of_conduction_states_at_300_K_per_cm3": 5.5e+19, "conduction_bottom_at": "Γ", "distance_to_the_next_conduction_band_eV": 1.11, "hole_mass_mₑ": 2.4, "hole_masses_by_direction_mₑ": {"in the ab plane": 2.1, "along c": 3.4}, "hole_density_of_states_mass_mₑ": 2.3, "effective_density_of_valence_states_at_300_K_per_cm3": 8.7e+19, "valence_top_at": "Γ", "distance_to_the_next_valence_band_eV": 0.25}, "ground_state": {"method": "r²SCAN+rVV10", "program": "dft", "energy_above_hull_meV_per_atom": 62, "magnetic_order": "none"}, "run_times": {"this_property": ["r²SCAN+rVV10 single point with band energies (12 atoms, 4×4×4 k-mesh, bands at 28 k-points): 12 s on 4 vCPUs (Intel Xeon).", "r²SCAN+rVV10 single point with band energies, 4 runs (12 atoms, 4×4×4 k-mesh): from 7 s (bands at 109 k-points) to 10 s (bands at 103 k-points) on 16 vCPUs (Intel Xeon), summing to 33 s.", "BoltzTraP2, band interpolation and Boltzmann transport (12 atoms, 7 bands, 212 irreducible k-points): 4 s on 4 vCPUs (AMD EPYC).", "Together these used 9.9 vCPU-minutes."]}}